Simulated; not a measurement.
{"formula": "LiTlMn2Cl6", "space_group": "C2/c", "property": "relaxed structure and formation energy", "method": {"name": "r²SCAN+U+rVV10 (U = 1.7 eV on Mn)", "program": "our DFT code", "known_error": "On oxides and halides with a U in our tests, it missed measured formation enthalpies by 0.03 eV per atom and volumes by 2% on average. Its competing phases and elements may have used any of our builds. Put on one zero, their energies agreed within 0.13 meV per atom in nine of ten, but about one magnetic run in fifty ended in another state."}, "notes": ["A learned potential took the relaxation's first steps, and DFT finished it. No distortion of lower symmetry was looked for, except any that an order of spins or orbitals brings, so the crystal may be unstable against one.", "The values with spin–orbit coupling rest on a further run, with no atom moved and the spins started along c. All the others leave it out. In our tests on six compounds, our DFT code and VASP differed by 0.01 eV per atom on average in the coupling's effect on the formation energy.", "The hull is built from a list of measured and predicted phases of these elements, in the same method. Most of those were relaxed by a learned potential and then loosely by DFT, which in a few left the potential's cell as it was.", "The energies of the metals with a U, and of O₂, F₂ and Cl₂, each have a shift that is fitted to measured formation enthalpies.", "A label such as Cl1 counts that element's sites, in the structure's order.", "The formation energy is relative to bcc Li, hcp Tl, Mn's fitted energy and Cl₂'s fitted energy.", "Our list of phases has no other structure of this formula, so none was compared.", "In our tests on five chlorides and bromides, the gap in r²SCAN with a U was up to 1.5 eV too narrow.", "With spin–orbit coupling a gap in r²SCAN+U+rVV10 is usually too narrow, so it needn't be nearer the real one than the gap without.", "r²SCAN+U+rVV10 can choose the wrong magnetic order, or give one to a crystal that really has none."], "caution": "Some of these results are doubtful; see the notes after them.", "structure": {"cell": {"a": 13.253, "b": 11.876, "c": 7.495, "beta": 112.15}, "sites": [["Li", "4e", 0, 0.1769, 0.25], ["Tl", "4e", 0, 0.8402, 0.25], ["Mn", "8f", 0.186, 0.4343, 0.6946], ["Cl", "8f", 0.1231, 0.2703, 0.5139], ["Cl", "8f", 0.1216, 0.057, 0.1672], ["Cl", "8f", 0.13, 0.4138, 0.9658]], "relaxed_in": "r²SCAN+U+rVV10 (U = 1.7 eV on Mn)", "before_relaxation": {"source": "a calculated one from the Alexandria database", "space_group": "C2/c", "cell": {"a": 13.397, "b": 13.33, "c": 7.607, "beta": 111.7}, "sites": [["Li", "4e", 0, 0.2042, 0.25], ["Tl", "4e", 0, 0.8769, 0.25], ["Mn", "8f", 0.1882, 0.4235, 0.6818], ["Cl", "8f", 0.1106, 0.2717, 0.5468], ["Cl", "8f", 0.1218, 0.0827, 0.1925], ["Cl", "8f", 0.1384, 0.4439, 0.9548]]}}, "values": {"formation_energy_eV_per_atom": -1.543, "energy_above_hull_meV_per_atom": 102, "band_gap_eV": 4.34, "gap_is_direct": false, "least_direct_gap_eV": 4.38, "density_g_per_cm3": 3.25, "volume_Å3_per_atom": 27.32, "magnetic_order": "antiferromagnetic", "kind_of_order_is_decided_in_this_method": true, "net_moment_μB_per_formula_unit": 0.0, "formation_energy_with_spin_orbit_eV_per_atom": -1.524, "band_gap_with_spin_orbit_eV": 4.11, "dimensions_of_bonding": 3, "is_polar": false, "nearest_neighbours_Å": {"Li–Cl": 2.32, "Mn–Cl": 2.34, "Tl–Cl": 3.11}, "neighbours": {"Li": "4 Cl (2 at 2.32 and 2 at 2.40 Å) [LiCl₄ tetrahedron, angles 100 to 123°]", "Tl": "8 Cl at 3.11 to 3.55 Å", "Mn": "4 Cl at 2.34 to 2.42 Å [MnCl₄ tetrahedron, angles 104 to 124°]", "Cl1": "1 Li at 2.32 Å, 1 Mn at 2.34 Å and 1 Tl at 3.11 Å", "Cl2": "1 Mn at 2.37 Å, 1 Li at 2.40 Å and 2 Tl at 3.17 and 3.22 Å", "Cl3": "2 Mn at 2.41 and 2.42 Å (114° apart) and 1 Tl at 3.55 Å"}, "shortest_distances_of_other_pairs_Å": {"Li–Tl": 3.75}, "lowest_mixture_of_other_formulas": [{"formula": "TlMnCl3", "space_group": "Pnma", "share_of_atoms": 0.5, "formation_energy_eV_per_atom": -1.48, "structure_is_from": "the Materials Project"}, {"formula": "Li2MnCl4", "space_group": "Imma", "share_of_atoms": 0.35, "formation_energy_eV_per_atom": -1.883, "structure_is_from": "the Materials Project"}, {"formula": "MnCl2", "space_group": "R-3m", "share_of_atoms": 0.15, "formation_energy_eV_per_atom": -1.635, "structure_is_from": "the Materials Project"}], "energy_above_that_mixture_meV_per_atom": 102}, "notes_on_the_results": {"notes": ["The crystal's relaxation moved far from the starting structure.", "Through its 4 Cl, Li shares edges with 3 Tl, and corners with 4 Mn. Through its 8 Cl, Tl shares edges with 3 Li, 2 Tl and 2 Mn, and corners with 6 Mn. Through its 4 Cl, Mn shares an edge with 1 Tl, and corners with 2 Li, 3 Tl and 2 Mn (Mn–Cl–Mn 114°).", "Occupations of the d shells' natural orbitals, out of 1 for each spin, with U = 1.7 eV on Mn: Mn, majority 1.00 × 2, 0.99 × 3 and minority 0.08, 0.07, 0.06, 0.04, 0.03.", "The band gap is indirect, from Γ to a point near k = (0.69, 0.11, −0.03). The least direct gap lies at a point near k = (0.58, 0, 0.02). Here k is in the reciprocal axes of the conventional cell."]}, "run_times": {"relaxation_and_ground_state": ["The learned potential PET-OMat, first guess at the structure, which DFT may not use (20 atoms): 11 s on 4 vCPUs (AMD EPYC).", "Our DFT code, r²SCAN+U+rVV10 single point, 16 runs (spin-polarised): from 7 s (20 atoms, 18 k-points, light settings) to 22 s (40 atoms, 12 k-points, light settings) on 16 vCPUs, summing to 3.8 min.", "Our DFT code, r²SCAN+U+rVV10 relaxation, 4 runs (20 atoms, spin-polarised): from 14 s (18 k-points, 2 steps) to 57 s (75 k-points, 2 steps) on 16 vCPUs (Intel Xeon), summing to 2.5 min.", "Our DFT code, r²SCAN+U+rVV10 single point with band energies, 4 runs (20 atoms, spin-polarised): from 13 s (12 k-points, bands at 21 k-points) to 58 s (75 k-points, bands at 52 k-points) on 16 vCPUs, summing to 2.6 min.", "Our DFT code, r²SCAN+U+rVV10+SOC single point with band energies, 2 runs (20 atoms, 12 k-points): 38 s (with a search for the band edges over many further k-points) and 67 s (bands at 21 k-points) on 16 vCPUs (Intel Xeon).", "Together these used 2.9 vCPU-hours."]}}